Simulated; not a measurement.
{"formula": "SrMnO3", "space_group": "P6_3/mmc", "property": "Bader charges", "method": {"name": "r²SCAN+U (U = 1.7 eV on Mn), with Bader's analysis of the density", "program": "our DFT code", "known_error": "In our tests on over 100 crystals, our DFT code's and VASP's mean charges of an element differed by 0.01 e in the median, and by about 0.3 e at most, in perchlorates, where our DFT code's match a calculation with all the electrons."}, "notes": ["Sites are numbered by element in the order of the structure's list, and are given only where an element's atoms differ by 0.05 e or more.", "A Bader charge is not an oxidation state: in a salt it's usually smaller, and in an alloy it also counts how the atoms share the space.", "Our own script averages the atoms' charges, and gives any maximum of the density on a bond between two like atoms of a non-metal or metalloid to those atoms.", "The remaining notes are on the crystal's structure and ground state.", "In our tests on oxides, the gap in r²SCAN with a U missed measured ones by 0.5 eV on average, and was about as often too wide as too narrow.", "r²SCAN+U can choose the wrong magnetic order, or give one to a crystal that really has none."], "values": {"mean_charges_e": {"Sr": 1.65, "Mn": 1.97, "O": -1.21}, "charges_of_unlike_sites_e": {"O1": -1.26, "O2": -1.16}, "mean_basin_volumes_Å3": {"Sr": 15.7, "Mn": 6.4, "O": 12.1}}, "structure": {"cell": {"a": 5.448, "c": 9.077}, "sites": [["Sr", "2a", 0, 0, 0], ["Sr", "2c", "1/3", "2/3", 0.25], ["Mn", "4f", "1/3", "2/3", 0.6131], ["O", "6g", 0.5, 0, 0], ["O", "6h", 0.8189, 0.6378, 0.25]], "relaxed_in": "r²SCAN+U (U = 1.7 eV on Mn)", "starting_structure": "a measured one from the Crystallography Open Database"}, "ground_state": {"method": "r²SCAN+U", "program": "our DFT code", "energy_above_hull_meV_per_atom": 0, "magnetic_order": "antiferromagnetic"}, "run_times": {"this_property": ["Our DFT code, r²SCAN+U single point with Bader charges (20 atoms, 196 k-points, spin-polarised): 54 s on 4 vCPUs (AMD EPYC)."]}}